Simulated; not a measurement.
{"formula": "C22H20Mn2N4O12P2", "space_group": "P-1", "property": "band gap", "method": {"name": "HSE06, without phonons or spin–orbit coupling", "program": "dft", "known_error": "In our tests on eight chalcogenides of divalent manganese, HSE06 missed the measured gap by 0.3 eV on average, and was about 1 eV too narrow in the one oxide."}, "notes": ["Excitations within a partly filled d shell can absorb light far below this gap.", "Coordinates of k are in the reciprocal axes of the conventional cell.", "The remaining notes are on the crystal's structure and ground state.", "r²SCAN+rVV10 can choose the wrong magnetic order, or give one to a crystal that really has none."], "values": {"band_gap_eV": 3.03, "gap_type": "direct", "valence_top_at": "zone-boundary point k = (0, 0, 0.5)", "conduction_bottom_at": "zone-boundary point k = (0, 0, 0.5)", "least_direct_gap_eV": 3.03}, "structure": {"cell": {"a": 7.841, "b": 9.284, "c": 9.383, "alpha": 94.81, "beta": 99.55, "gamma": 107.52}, "sites": [["N", "2i", 0.0543, 0.2947, 0.1304], ["N", "2i", 0.2188, 0.9338, 0.8105], ["H", "2i", 0.0874, 0.3701, 0.736], ["H", "2i", 0.1424, 0.8621, 0.2171], ["H", "2i", 0.2475, 0.7697, 0.4306], ["H", "2i", 0.2643, 0.4957, 0.2007], ["H", "2i", 0.2737, 0.0684, 0.1663], ["H", "2i", 0.2968, 0.5516, 0.9479], ["H", "2i", 0.3628, 0.04, 0.6626], ["H", "2i", 0.4141, 0.3819, 0.4006], ["H", "2i", 0.4464, 0.734, 0.1623], ["H", "2i", 0.5052, 0.2785, 0.101], ["Mn", "2i", 0.0027, 0.2577, 0.3499], ["C", "2i", 0.0495, 0.7814, 0.1272], ["C", "2i", 0.0586, 0.8052, 0.9837], ["C", "2i", 0.0704, 0.9839, 0.457], ["C", "2i", 0.0795, 0.3474, 0.8465], ["C", "2i", 0.1784, 0.4189, 0.1046], ["C", "2i", 0.1952, 0.9392, 0.9493], ["C", "2i", 0.1959, 0.4493, 0.9647], ["C", "2i", 0.2965, 0.0633, 0.0555], ["C", "2i", 0.3454, 0.0499, 0.7749], ["C", "2i", 0.4269, 0.1832, 0.0172], ["C", "2i", 0.4528, 0.1766, 0.8742], ["P", "2i", 0.2928, 0.584, 0.5393], ["O", "2i", 0.1063, 0.862, 0.4759], ["O", "2i", 0.1365, 0.0781, 0.378], ["O", "2i", 0.1583, 0.6047, 0.629], ["O", "2i", 0.253, 0.4229, 0.4621], ["O", "2i", 0.308, 0.6918, 0.4158], ["O", "2i", 0.4852, 0.6353, 0.6446]], "relaxed_in": "r²SCAN+rVV10", "starting_structure": "a measured one from the Crystallography Open Database"}, "ground_state": {"method": "r²SCAN+rVV10", "program": "dft", "energy_above_hull_meV_per_atom": 183, "band_gap_eV": 1.39, "magnetic_order": "antiferromagnetic"}, "notes_on_the_results": {"notes": ["The conduction bands are as low at Γ, to within 0.01 eV."]}, "run_times": {"this_property": ["HSE06 single point with band energies (62 atoms, 12 k-points, bands at 7 k-points, spin-polarised): 2.0 min on 32 vCPUs (AMD EPYC)."]}}